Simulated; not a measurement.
{"material": "amorphous SiO₂/largely crystalline HfO₂ with an oxide layer of 50% Ca and 50% Ga", "family": "dipole layers between amorphous silica and largely crystalline hafnia", "design": {"dopant": "Ca", "codopant": "Ga", "share": 50}, "added_cations_1e14_per_cm2": {"Ca": 3.63, "Ga": 3.63}, "method": "Learned potentials made this structure. NEP89 quenched the two films, and PET-MAD relaxed them, and then, with every mass set to 25 u, melted the middle of the stack at 5000 K, held it at 3200 K for 4.5 ps, cooled it to 1400 K in 9 ps and then to 100 K, and relaxed it. r²SCAN at 500 eV (PAW, Γ point, dipole correction) then relaxed it for up to 12 steps, towards 0.12 eV/Å. Atoms tagged 0 stayed where the potentials put them, and those tagged 2 moved as one body. The undoped stacks' and crystalline oxides' values were calculated beforehand in the DFT code, with the same PAW files. A threshold shift is the vacuum step of a blank, which is the same stack with a layer of HfO₂, less this stack's.", "check_against_measurements": "This method missed its check: for six elements, differences between mean shifts were 0.32 V off, where 0.25 was allowed and predicting no change gives 0.44. That supports a large change's direction, and not its size. The other quantities are unchecked. No measured shift was compared for Ca. No measured shift was compared for Ga.", "limits": "There is no silicon channel, gate metal or fixed charge, and the layer was put at the interface by hand. The potentials have no explicit long-range electrostatics. PET-MAD's energies favour large dipoles more than r²SCAN's do, so it probably exaggerates differences between layers. The slab's free faces can set its gap. The melt's height is fixed by an assumed volume for each oxide, which the added thickness mostly repeats.", "note": "This is one small glass. Its step scatters from glass to glass by 0.6 to 1.2 V, depending on the layer, so only the mean of many is a prediction. A state's shares are as the DFT code divides it among the atoms, and another division would give other shares.", "zero_of_the_shifts": "The blank only adds HfO₂ to HfO₂, which should shift nothing, yet its vacuum step lies 0.26 ± 0.05 V from that of the stack with no layer, for an unknown cause. So the zero of these shifts is unsure by about that much, and those from the blank were mostly more negative than the measured ones.", "threshold_shift_of_all_cells_V": {"mean": -0.454, "standard_error": 0.081, "cells": 127, "mean_from_the_stack_with_no_layer": -0.193}, "r2SCAN": {"vacuum_step_hafnia_less_silica_eV": 0.099, "slab_gap_eV": 3.714, "highest_filled_state_shares": {"O": 0.95, "Si": 0.0, "Hf": 0.05, "Ga": 0.0, "Ca": 0.0}, "lowest_empty_state_shares": {"O": 0.59, "Si": 0.1, "Hf": 0.04, "Ga": 0.15, "Ca": 0.12}, "threshold_shift_V": -1.619, "largest_force_left_eV_per_angstrom": 0.098, "dopants": {"Ca": {"effective_coordination_number": 4.64, "oxygen_bond_angstrom": 2.351, "share_of_its_oxygens_on_Si": 0.65, "share_of_its_oxygens_on_Hf": 0.59}, "Ga": {"effective_coordination_number": 4.23, "oxygen_bond_angstrom": 1.87, "share_of_its_oxygens_on_Si": 0.41, "share_of_its_oxygens_on_Hf": 0.71}}, "Si_O_Si_bridges": 40, "oxygens_on_one_Si": 16, "O_O_bonds": 0}, "structure_from_the_learned_potentials": {"cell_angstrom": [10.5, 10.5, 29.0], "elements": "O Si O Si O O O Si O O Si Si O O Si Si O Si O Si O O O O O O Si O O Si Si O Si O O O O O O O O O Si O Si Si Si Si O O O O O O O O Si Si O O O O Si Si O O Si O O O O Si O O Hf O Hf O O O O O O O Hf Hf O Hf O O O O O O O O O O O Hf O Hf O O O Hf Hf O Hf O Hf O O O O Hf O O O O O Hf Hf Hf O Hf O Hf O O O O O Hf Hf O Hf Hf Hf O Hf O Hf O Ga Ca Ca O O Ga Ca O O Ga O O O Ga Ca O O O", "tags": "100110101110011100010110001110011100100000011001011110001000101100111110121121111111111222122111222222212111222122212121222111112221211222211122111111111111111111", "positions_angstrom": [[8.234, 1.423, 15.772], [8.084, 5.656, 6.797], [2.458, 1.23, 7.993], [2.271, 2.937, 14.013], [3.964, 6.12, 10.124], [4.621, 7.228, 5.702], [2.433, 2.996, 10.107], [8.967, 0.831, 7.381], [3.763, 0.984, 11.602], [5.922, 7.685, 10.458], [2.418, 1.712, 11.205], [7.81, 8.662, 6.998], [7.625, 8.585, 8.632], [8.542, 6.678, 10.97], [5.336, 6.261, 10.974], [6.486, 9.033, 9.708], [8.011, 5.58, 8.425], [2.859, 3.557, 5.964], [8.404, 7.239, 6.47], [8.469, 6.973, 12.605], [5.014, 1.647, 7.44], [9.914, 7.075, 13.304], [9.721, 1.923, 11.49], [6.356, 9.006, 6.366], [0.539, 3.223, 8.161], [4.599, 8.04, 8.165], [6.194, 3.397, 11.074], [9.466, 4.307, 10.244], [7.604, 8.319, 12.914], [5.016, 5.669, 6.116], [3.93, 6.607, 8.592], [7.054, 9.902, 10.931], [1.245, 7.38, 9.484], [1.772, 2.439, 12.512], [9.648, 1.973, 6.432], [4.716, 5.544, 7.694], [1.422, 0.72, 10.432], [10.43, 6.488, 9.149], [6.643, 5.344, 6.032], [5.637, 10.237, 8.955], [2.336, 6.854, 8.349], [2.965, 3.714, 7.575], [6.07, 1.26, 8.587], [6.203, 4.953, 10.537], [7.029, 9.785, 12.543], [10.417, 3.417, 6.643], [4.815, 8.59, 6.636], [9.589, 0.58, 12.39], [9.85, 0.458, 8.676], [9.982, 9.895, 11.257], [8.097, 0.43, 12.959], [5.263, 3.379, 12.398], [1.579, 7.116, 11.043], [3.967, 4.629, 5.369], [7.546, 1.38, 7.939], [0.984, 8.976, 9.241], [7.382, 2.737, 16.068], [3.644, 0.997, 6.851], [3.87, 9.921, 6.421], [9.304, 4.615, 6.412], [7.844, 3.947, 15.086], [1.226, 3.705, 5.66], [9.047, 5.805, 9.685], [9.224, 3.463, 11.634], [8.76, 9.914, 6.593], [3.258, 1.998, 5.604], [0.257, 10.285, 9.825], [5.698, 10.105, 13.351], [6.025, 2.32, 9.87], [1.181, 2.896, 15.208], [0.03, 0.345, 13.674], [2.073, 2.758, 8.528], [10.097, 4.214, 12.721], [3.303, 9.124, 21.809], [6.314, 4.376, 13.863], [8.664, 7.866, 19.995], [1.551, 8.01, 22.095], [2.838, 9.527, 13.679], [2.59, 4.943, 17.138], [5.0, 5.28, 15.071], [3.468, 7.9, 17.426], [9.909, 4.226, 16.751], [5.084, 2.523, 19.986], [8.34, 5.536, 19.18], [1.207, 3.516, 17.361], [3.26, 8.346, 19.359], [5.664, 1.082, 17.804], [10.301, 0.097, 23.198], [8.55, 4.194, 23.624], [5.049, 4.194, 23.631], [1.53, 7.598, 19.979], [8.553, 1.388, 23.573], [1.553, 9.448, 23.621], [5.098, 7.934, 19.986], [7.424, 3.113, 17.671], [0.386, 4.536, 19.002], [10.3, 9.124, 21.808], [8.55, 9.446, 23.623], [5.05, 6.637, 23.574], [3.302, 5.344, 23.2], [10.298, 1.347, 21.613], [3.303, 0.093, 23.2], [1.548, 6.638, 23.566], [8.68, 2.726, 19.854], [1.547, 1.39, 23.57], [10.214, 1.176, 19.468], [10.327, 6.391, 19.508], [3.523, 1.944, 14.405], [6.801, 0.095, 23.2], [3.303, 3.874, 21.809], [8.549, 2.759, 22.098], [7.161, 8.278, 17.861], [6.797, 3.875, 21.81], [3.303, 1.347, 21.618], [5.051, 9.445, 23.627], [2.965, 9.119, 15.66], [6.796, 6.598, 21.618], [0.059, 1.737, 17.531], [6.798, 9.126, 21.808], [3.264, 10.232, 19.092], [10.3, 6.596, 21.613], [8.55, 8.01, 22.097], [6.799, 5.343, 23.202], [10.223, 0.634, 15.764], [5.501, 5.855, 18.123], [9.154, 8.928, 18.227], [10.218, 7.312, 17.815], [3.393, 1.62, 19.357], [1.554, 4.196, 23.623], [3.302, 6.598, 21.616], [5.054, 1.388, 23.576], [1.549, 2.26, 19.823], [8.552, 6.635, 23.567], [4.096, 6.049, 16.798], [6.789, 6.92, 19.256], [10.302, 3.872, 21.808], [5.051, 8.007, 22.099], [1.552, 2.758, 22.096], [10.302, 5.344, 23.197], [8.253, 0.311, 18.974], [6.869, 1.751, 19.239], [1.348, 10.03, 16.1], [5.05, 2.757, 22.1], [6.799, 1.349, 21.616], [3.715, 5.93, 13.844], [0.975, 8.618, 12.733], [1.429, 4.867, 11.525], [0.204, 9.889, 19.082], [4.955, 6.201, 12.539], [8.966, 4.046, 18.371], [6.777, 10.04, 16.392], [3.104, 7.121, 15.036], [7.627, 3.307, 11.901], [4.45, 1.655, 16.312], [4.485, 10.358, 15.798], [2.545, 4.544, 13.578], [3.099, 2.262, 17.442], [4.046, 0.382, 13.329], [9.763, 5.127, 14.728], [5.84, 2.642, 15.496], [7.616, 5.769, 13.3], [9.116, 9.633, 16.327]]}, "structure_after_r2SCAN": {"cell_angstrom": [10.5, 10.5, 29.0], "elements": "O Si O Si O O O Si O O Si Si O O Si Si O Si O Si O O O O O O Si O O Si Si O Si O O O O O O O O O Si O Si Si Si Si O O O O O O O O Si Si O O O O Si Si O O Si O O O O Si O O Hf O Hf O O O O O O O Hf Hf O Hf O O O O O O O O O O O Hf O Hf O O O Hf Hf O Hf O Hf O O O O Hf O O O O O Hf Hf Hf O Hf O Hf O O O O O Hf Hf O Hf Hf Hf O Hf O Hf O Ga Ca Ca O O Ga Ca O O Ga O O O Ga Ca O O O", "tags": "100110101110011100010110001110011100100000011001011110001000101100111110121121111111111222122111222222212111222122212121222111112221211222211122111111111111111111", "positions_angstrom": [[8.542, 1.364, 15.612], [8.084, 5.656, 6.797], [2.458, 1.23, 7.993], [2.464, 2.837, 13.946], [4.0, 6.115, 10.115], [4.621, 7.228, 5.702], [2.48, 3.006, 10.082], [8.967, 0.831, 7.381], [3.828, 0.925, 11.445], [5.932, 7.73, 10.446], [2.483, 1.688, 11.138], [7.81, 8.662, 6.998], [7.625, 8.585, 8.632], [8.545, 6.678, 10.957], [5.392, 6.279, 10.934], [6.514, 9.058, 9.708], [8.011, 5.58, 8.425], [2.859, 3.557, 5.964], [8.404, 7.239, 6.47], [8.552, 6.982, 12.592], [5.014, 1.647, 7.44], [10.018, 7.099, 13.237], [9.777, 1.963, 11.459], [6.356, 9.006, 6.366], [0.539, 3.223, 8.161], [4.599, 8.04, 8.165], [6.24, 3.428, 11.029], [9.478, 4.311, 10.222], [7.712, 8.345, 12.882], [5.016, 5.669, 6.116], [3.93, 6.607, 8.592], [7.188, 9.932, 10.866], [1.246, 7.379, 9.481], [1.881, 2.392, 12.464], [9.648, 1.973, 6.432], [4.716, 5.544, 7.694], [1.433, 0.754, 10.365], [10.43, 6.488, 9.149], [6.643, 5.344, 6.032], [5.637, 10.237, 8.955], [2.336, 6.854, 8.349], [2.965, 3.714, 7.575], [6.07, 1.26, 8.587], [6.257, 4.973, 10.47], [7.168, 9.808, 12.476], [10.417, 3.417, 6.643], [4.815, 8.59, 6.636], [9.702, 0.606, 12.339], [9.85, 0.458, 8.676], [10.018, 9.905, 11.217], [8.226, 0.441, 12.937], [5.312, 3.397, 12.34], [1.612, 7.102, 11.021], [3.967, 4.629, 5.369], [7.546, 1.38, 7.939], [0.984, 8.976, 9.241], [7.676, 2.655, 15.927], [3.644, 0.997, 6.851], [3.87, 9.921, 6.421], [9.304, 4.615, 6.412], [8.108, 3.9, 14.975], [1.226, 3.705, 5.66], [9.054, 5.805, 9.682], [9.287, 3.497, 11.632], [8.76, 9.914, 6.593], [3.258, 1.998, 5.604], [0.276, 10.291, 9.804], [5.819, 10.132, 13.214], [6.061, 2.338, 9.842], [1.413, 2.676, 15.146], [0.235, 0.353, 13.534], [2.073, 2.758, 8.528], [10.174, 4.247, 12.706], [3.697, 8.995, 21.57], [6.523, 4.267, 13.803], [9.056, 7.766, 19.74], [1.944, 7.881, 21.856], [3.029, 9.433, 13.545], [2.886, 4.847, 17.031], [5.199, 5.18, 14.972], [3.818, 7.836, 17.271], [10.244, 4.11, 16.618], [5.472, 2.399, 19.758], [8.693, 5.436, 18.971], [1.538, 3.396, 17.294], [3.648, 8.282, 19.199], [6.059, 0.963, 17.562], [10.695, -0.032, 22.959], [8.944, 4.066, 23.385], [5.443, 4.065, 23.392], [1.911, 7.485, 19.735], [8.946, 1.26, 23.334], [1.947, 9.32, 23.383], [5.498, 7.856, 19.759], [7.729, 3.028, 17.519], [0.717, 4.44, 18.87], [10.694, 8.995, 21.57], [8.944, 9.317, 23.385], [5.444, 6.508, 23.335], [3.696, 5.215, 22.961], [10.692, 1.218, 21.374], [3.697, -0.036, 22.962], [1.942, 6.509, 23.328], [9.044, 2.584, 19.645], [1.941, 1.261, 23.331], [10.56, 0.982, 19.278], [10.695, 6.32, 19.272], [3.754, 1.872, 14.254], [7.195, -0.034, 22.961], [3.697, 3.746, 21.57], [8.943, 2.63, 21.859], [7.53, 8.117, 17.587], [7.191, 3.746, 21.571], [3.696, 1.218, 21.379], [5.445, 9.316, 23.388], [3.218, 9.019, 15.532], [7.189, 6.469, 21.379], [0.354, 1.648, 17.397], [7.192, 8.997, 21.569], [3.646, 10.155, 18.88], [10.694, 6.468, 21.375], [8.943, 7.881, 21.859], [7.193, 5.214, 22.963], [10.538, 0.634, 15.622], [5.827, 5.736, 17.954], [9.515, 8.796, 17.93], [10.56, 7.164, 17.516], [3.76, 1.534, 19.156], [1.948, 4.067, 23.385], [3.696, 6.469, 21.377], [5.448, 1.259, 23.337], [1.904, 2.168, 19.57], [8.946, 6.506, 23.329], [4.374, 5.962, 16.7], [7.156, 6.806, 19.032], [10.696, 3.744, 21.57], [5.445, 7.878, 21.86], [1.946, 2.63, 21.857], [10.696, 5.215, 22.958], [8.621, 0.156, 18.768], [7.24, 1.6, 19.036], [1.615, 9.957, 15.926], [5.444, 2.628, 21.862], [7.193, 1.22, 21.377], [3.881, 5.82, 13.787], [1.085, 8.631, 12.723], [1.523, 4.861, 11.554], [0.582, 9.729, 18.805], [5.062, 6.234, 12.491], [9.306, 3.916, 18.227], [7.103, 9.907, 16.159], [3.256, 7.028, 14.935], [7.675, 3.354, 11.893], [4.776, 1.527, 16.143], [4.745, 10.236, 15.651], [2.687, 4.452, 13.557], [3.447, 2.177, 17.254], [4.159, 0.328, 13.171], [9.898, 5.248, 14.763], [6.138, 2.555, 15.31], [7.721, 5.798, 13.323], [9.43, 9.568, 16.077]]}, "run_times": ["melt and quench of 2 cells with the learned potential PET-MAD, 64 runs (162 atoms): 1,924 to 5,153 s each on 4 vCPUs (AMD EPYC, Intel Xeon).", "r²SCAN relaxation, 127 runs (162 atoms): 104 to 951 s each on 16 vCPUs (AMD EPYC, Intel Xeon).", "HSE06 single point, 4 runs (162 atoms): 453 to 1,264 s each on 16 vCPUs (AMD EPYC, Intel Xeon)."]}